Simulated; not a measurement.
{"formula": "BaPdSn2", "space_group": "R-3m", "property": "Mössbauer parameters", "of": {"nucleus": "119Sn"}, "method": {"name": "r²SCAN", "program": "dft", "known_error": "In our tests its isomer shifts missed 27 measured ones by 0.12 mm/s on average, and its splittings were typically a quarter off, and too large for tin(II)."}, "notes": ["The parameters are for atoms at rest. Velocities are for the γ ray of 23.87 keV. The splitting has the sign of eQVzz, for the excited level's tabulated quadrupole moment Q of −132 mb (Stone, IAEA, INDC(NDS)-0833, 2021).", "The isomer shift is against CaSnO₃ or SnO₂, from the density at the nucleus by a straight line that is fitted to the measured shifts of 27 sites. How well it ranks similar crystals hasn't been tested.", "Spin–orbit coupling is left out, which can move the gradients at and beside Sn. In our tests it moved some heavy elements' by next to nothing, and Bi's in Bi₂Se₃ by over half."], "structure": {"cell": {"a": 4.579, "c": 19.005}, "sites": [["Ba", "3a", 0, 0, 0], ["Pd", "3b", 0, 0, 0.5], ["Sn", "6c", 0, 0, 0.211]], "relaxed_in": "r²SCAN", "starting_structure": "a calculated one from the Alexandria database"}, "values": {"sites": {"Sn": {"isomer_shift_mm_per_s": 2.02, "quadrupole_splitting_mm_per_s": 0.16, "Vzz_1e21_V_per_m2": -1.9, "asymmetry": 0, "Vzz_axis": "along c"}}}, "ground_state": {"method": "r²SCAN", "program": "dft", "energy_above_hull_meV_per_atom": 11, "magnetic_order": "none"}, "notes_on_the_results": {"notes": ["By Löwdin's projections, Sn's valence shell holds 1.40 s and 2.75 p electrons, of which the p orbital along the axis of Vzz holds 0.94 electrons, and the two across it 0.90 each on average. These counts move charge from anions to cations, so they compare only between sites with like neighbours, and to about 0.03 electron. In our tests an imbalance of under 0.2 electron followed the gradient poorly. In a few test crystals an s electron was worth about +3.6 mm/s of shift, and a p electron −0.4.", "The remaining notes are on the crystal's structure and ground state.", "The crystal lies 11 meV per atom above another structure of this formula, one built by analogy with a form of CaPdSn₂, in space group Cmcm."]}, "run_times": {"this_property": ["r²SCAN single point with electric field gradients, 2 runs (4 atoms): 11 s (4,000 k-points) and 23 s (10,584 k-points) on 16 vCPUs (Intel Xeon).", "r²SCAN single point (4 atoms, 2,048 k-points): 10 s on 4 vCPUs (AMD EPYC).", "Together these used 9.7 vCPU-minutes."]}}